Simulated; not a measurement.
{"material": "amorphous HfSiO₄", "defect": "As in place of Hf", "method": "These results are calculated by density functional theory, in the hybrid HSE06 unless a key names another functional. The film is modelled by 6 periodic cells, with no surface, which were chosen from 8 for a low energy, a wide gap and few dangling bonds. First the learned potential PET-MAD-S 1.6 quenched them from the melt at about 70 K/ps, with springs to keep hot anions from pairing. r²SCAN then aged each by keeping whichever of over 100 local disturbances lowered it, and r²SCAN+rVV10 relaxed it to zero stress. Plain r²SCAN then relaxed its atoms once more. Each site is a random Hf atom of a cell. The film only relaxes about the defect, and isn't melted or annealed with it, so an impurity that was there during growth may be bonded otherwise. Our plane-wave PAW DFT code relaxed each charge at fixed volume and spin, first in r²SCAN (500 eV) from distorted starts and from the neighbouring charges' structures, and then in HSE06 (450 eV) from the best of those, at Γ. Spin–orbit coupling and zero-point motion are left out. Charged cells have Kumagai and Oba's correction, and vertical levels that of Gake et al., both in our own code, with the film's dielectric constants from perturbation theory in r²SCAN, at Γ in one to three of its cells.", "known_error": "In our tests, mostly on vacancies, H and main-group guests in oxides and nitrides, a site's thermodynamic level in HSE06 moved by 0.05 eV in VASP at the same structures (root mean square), by 0.2 in a cell four times as large, and by 0.2 with 60% more starts, which moved a mean of six sites by 0.1. Most hardly moved, and a few by 1 eV or more. Those starts moved HSE06's vertical levels by 0.4 eV, and formation energies in both HSE06 and r²SCAN by 0.2, apart from two sites in Si₃N₄. Where we compared them, HSE06's gaps of such cells lay from about 1.5 eV under measured ones (SiO₂ and AlN) to about 1 over (Nb₂O₅), so whether a level near an edge is in a real film's gap isn't settled.", "check_against_measurements": "In HSE06, eleven vertical levels in amorphous oxides were 0.9 eV from measured absorption, photoemission and detrapping energies (root mean square), which misses our bar of 0.6, though an absorption also has the attraction that these leave out. The error in a change was 1.2 eV, against 2.1 for predicting none. HSE06's thermodynamic levels in two silicate glasses failed against redox potentials in melts: under 80% of pairs were in order, and changes were worse than predicting none. A melt compensates each charge and these cells don't, and the errors follow the defect's charge, by about 1 eV for each unit.", "definitions": "A level is the Fermi level at which two relaxed charges are equal in energy, whatever barrier lies between them. A vertical level keeps the atoms of its first charge, and has no attraction between electron and hole. Each method's edges are its own highest filled and lowest empty levels of the same cell with nothing added. They can be tail states, and they and the film's own traps can lie on the miscoordinated atoms that a fast quench leaves. U is the level at which a charge gains an electron less that at which it loses one. It is given only at sites where every carrier is on or beside the defect, and the spin on the As changes in both steps with no bond between anions made or broken, so its mean needn't be the difference of the mean levels. A carrier counts as spread if under about half of it lies in a sphere of 15 atoms' volume. So small a cell can't hold a shallow, hydrogen-like state. A state with no unpaired electron is spin-restricted. Each method has its own state of each charge, which is the lowest that it found, except that one with a spread carrier has to be 0.7 eV lower to count, and one with a carrier trapped elsewhere 0.5 eV. Charges that weren't tried can be lower, as the film itself can trap further carriers. A bond is any contact within 0.45 Å of the covalent radii's sum that no third atom bridges at over 80°. Formation energies have the Fermi level at the method's own valence edge, and exchange atoms with black As and hcp Hf. They leave out what the glass itself gained, where undoing the defect shows a gain. If the As held all the change, its formal valence would be the charge plus 4. An atom's spin or share is that in its Voronoi cell.", "charges_tried": ["+1", "0", "−1"], "site": "1 of 6", "place_angstrom": [3.47, 0.75, 0.31], "bonds_of_the_Hf_that_was_there_in_r2scan": "O at 1.94, O at 1.97, O at 2.09, O at 2.15, O at 2.20, O at 2.23 Å", "the_host_cells_atoms_by_number_of_bonds_in_r2scan": {"Hf": {"5": 2, "6": 12, "7": 2, "8": 2}, "O": {"2": 36, "3": 31, "4": 5}, "Si": {"4": 17, "5": 1}}, "structure_before_relaxing_made_from_the_r2scan_host": {"lattice_angstrom": [[11.572, 0.355, 0.356], [0.357, 11.033, -0.283], [0.352, -0.285, 11.253]], "positions_angstrom": {"Hf1": [3.25, 3.2, 6.67], "Hf2": [8.77, 5.44, 6.01], "Hf3": [0.59, 6.2, 6.61], "Hf4": [2.67, 8.62, 6.15], "Hf5": [2.84, 6.57, 9.41], "Hf6": [0.67, 9.71, -0.12], "Hf7": [3.5, 2.41, 3.36], "Hf8": [0.32, 1.63, 1.77], "Hf9": [6.57, 3.13, 6.55], "Hf10": [0.49, 3.52, 4.79], "Hf11": [5.27, 6.72, 6.67], "Hf12": [10.59, 7.65, 10.1], "Hf13": [1.68, 0.74, 9.2], "Hf14": [11.48, 4.37, 10.07], "Hf15": [1.31, 0.48, 5.88], "Hf16": [6.05, 4.79, 9.26], "Hf17": [9.54, 1.51, 6.75], "O18": [0.95, 11.45, 3.17], "O19": [2.25, 2.2, 5.0], "O20": [1.36, 9.3, 1.7], "O21": [9.23, 7.22, 6.86], "O22": [10.44, 0.63, 1.52], "O23": [2.72, 4.37, 1.02], "O24": [3.57, 7.61, -0.39], "O25": [12.03, 2.6, 9.55], "O26": [6.79, 7.86, 6.3], "O27": [2.51, 6.87, 7.48], "O28": [1.27, 7.74, 10.05], "O29": [8.77, 8.81, 4.76], "O30": [7.35, 1.3, 6.93], "O31": [4.82, 6.25, 8.56], "O32": [0.79, 5.78, 1.98], "O33": [4.19, 7.6, 5.08], "O34": [7.98, 6.93, 1.69], "O35": [8.7, 7.55, 10.51], "O36": [-0.24, 2.93, 3.08], "O37": [8.14, 6.01, 4.29], "O38": [10.87, 5.4, 5.78], "O39": [4.35, 8.7, 7.47], "O40": [11.38, 2.32, 6.17], "O41": [5.96, 10.83, 7.88], "O42": [2.33, 1.64, 7.45], "O43": [4.88, 3.63, 7.69], "O44": [1.59, -0.82, 7.57], "O45": [10.54, 9.04, 8.75], "O46": [7.94, 2.31, 10.97], "O47": [0.63, 8.27, 6.69], "O48": [7.37, 4.51, 2.29], "O49": [1.61, 0.21, 11.35], "O50": [9.88, 5.38, 2.55], "O51": [4.13, 5.16, 5.46], "O52": [1.75, 9.58, 4.54], "O53": [8.53, -0.8, 2.84], "O54": [9.13, 0.39, 5.13], "O55": [3.86, 10.68, 9.33], "O56": [8.26, 9.83, 7.06], "O57": [7.31, 3.33, 8.68], "O58": [2.26, 4.65, 9.83], "O59": [8.8, 3.46, 6.42], "O60": [4.78, 4.02, 10.45], "O61": [3.35, 6.24, 2.9], "O62": [3.01, 2.12, 10.37], "O63": [1.59, 4.37, 6.51], "O64": [11.44, 6.11, 8.83], "O65": [4.05, 9.95, 0.64], "O66": [9.31, 1.62, 8.73], "O67": [11.15, 5.99, 11.46], "O68": [11.04, 9.53, 3.81], "O69": [12.18, 10.65, 9.55], "O70": [4.76, 1.98, 5.74], "O71": [7.08, 1.96, 2.25], "O72": [11.33, 11.1, 6.94], "O73": [7.05, 5.64, 10.69], "O74": [2.15, 4.15, 3.54], "O75": [9.59, 4.01, 9.84], "O76": [5.38, 1.24, 0.36], "O77": [3.33, -0.32, 5.83], "O78": [6.33, 10.63, 5.29], "O79": [10.3, 9.41, 0.4], "O80": [6.86, 3.3, 4.59], "O81": [6.02, 8.14, 0.68], "O82": [4.99, 3.48, 2.77], "O83": [5.7, 8.91, 9.7], "O84": [4.37, 0.65, 3.6], "O85": [2.46, 1.77, 1.84], "O86": [7.9, 0.17, 0.53], "O87": [1.85, 6.72, 5.0], "O88": [11.48, 3.96, 0.87], "O89": [6.81, 5.27, 6.91], "Si90": [6.59, 3.31, 3.01], "Si91": [7.07, 10.86, 6.71], "Si92": [3.26, 3.67, 10.72], "Si93": [2.26, 5.2, 2.3], "Si94": [9.12, -0.37, 1.41], "Si95": [0.91, 9.81, 3.16], "Si96": [11.12, 5.43, 1.56], "Si97": [4.96, 9.76, 8.54], "Si98": [8.31, 8.41, 6.26], "Si99": [9.52, 10.05, 4.04], "Si100": [4.74, 8.7, -0.11], "Si101": [7.26, 7.19, 0.26], "Si102": [11.75, 9.94, 8.05], "Si103": [6.94, 1.49, 0.7], "Si104": [8.58, 2.77, 9.56], "Si105": [3.35, 6.29, 4.53], "Si106": [4.61, 0.39, 5.17], "Si107": [8.31, 5.74, 2.7], "As108": [3.47, 0.75, 0.31]}}, "gap_in_hse06_ev": 5.88, "gap_in_r2scan_ev": 4.72, "levels": [{"charges": "+1/0", "above_valence_edge_in_hse06_ev": 2.91, "below_conduction_edge_in_hse06_ev": 2.97, "above_valence_edge_in_r2scan_ev": 1.96}, {"charges": "0/−1", "above_valence_edge_in_hse06_ev": 1.57, "below_conduction_edge_in_hse06_ev": 4.3, "above_valence_edge_in_r2scan_ev": 0.85}, {"charges": "+1/−1", "above_valence_edge_in_hse06_ev": 2.24, "below_conduction_edge_in_hse06_ev": 3.64, "above_valence_edge_in_r2scan_ev": 1.4}], "vertical_levels": [{"from_charge": "+1", "to_charge": "0", "above_valence_edge_in_hse06_ev": 5.05, "below_conduction_edge_in_hse06_ev": 0.83}, {"from_charge": "0", "to_charge": "+1", "above_valence_edge_in_hse06_ev": 0.37, "below_conduction_edge_in_hse06_ev": 5.51}, {"from_charge": "0", "to_charge": "−1", "above_valence_edge_in_hse06_ev": 3.43, "below_conduction_edge_in_hse06_ev": 2.44}, {"from_charge": "−1", "to_charge": "0", "above_valence_edge_in_hse06_ev": 0.22, "below_conduction_edge_in_hse06_ev": 5.66}], "u_by_charge_in_hse06_ev": {"0": -1.33}, "states_in_hse06": [{"charge": "+1", "unpaired_electrons": 0, "lowest_of_the_charges_tried_at_fermi_levels": "below 2.24 eV", "formation_energy_in_r2scan_ev": 7.37, "correction_included_in_hse06_ev": 0.04, "bonds_of_the_added_As": "O at 1.74, O at 1.79, O at 1.81, O at 1.90, O at 1.91, O at 1.95 Å", "unpaired_electrons_tried_in_either_method": [0], "starts": {"HSE06": 1, "r²SCAN": 7}, "largest_force_ev_per_angstrom": 0.029, "relaxed_positions_of_atoms_that_moved_over_0.15_angstrom": {"Hf7": [3.5, 2.55, 3.13], "Hf12": [10.49, 7.56, 10.2], "Hf13": [1.69, 0.68, 9.04], "Hf15": [1.54, 0.51, 5.74], "O19": [2.39, 2.26, 4.9], "O23": [2.79, 4.23, 1.18], "O24": [3.48, 7.92, -0.44], "O28": [1.17, 7.61, 10.1], "O34": [7.79, 6.89, 1.79], "O35": [8.63, 7.54, 10.67], "O36": [-0.1, 2.87, 3.05], "O44": [1.76, -0.66, 7.41], "O45": [10.33, 8.96, 8.85], "O46": [7.6, 2.18, 10.83], "O47": [0.62, 8.26, 6.88], "O48": [7.53, 4.37, 2.27], "O49": [1.76, 0.1, 11.24], "O55": [3.94, 10.82, 9.36], "O58": [2.31, 4.61, 9.98], "O62": [3.07, 2.02, 10.48], "O64": [11.32, 6.01, 8.86], "O65": [4.0, 10.23, 0.58], "O69": [12.25, 10.49, 9.46], "O70": [4.89, 2.03, 5.86], "O71": [6.81, 1.93, 2.14], "O72": [11.18, 10.99, 7.05], "O73": [6.88, 5.72, 10.76], "O75": [9.53, 3.87, 10.09], "O76": [5.03, 1.25, 0.26], "O77": [3.44, -0.21, 5.58], "O78": [6.43, 10.73, 5.18], "O81": [5.9, 8.27, 0.74], "O82": [5.01, 3.69, 2.85], "O83": [5.77, 9.08, 9.72], "O84": [4.56, 0.96, 3.54], "O85": [2.6, 1.57, 1.63], "O86": [7.74, 0.16, 0.53], "Si100": [4.71, 8.91, -0.13], "Si101": [7.11, 7.24, 0.36], "Si102": [11.47, 9.83, 8.12], "Si103": [6.66, 1.41, 0.63], "Si106": [4.75, 0.55, 5.08], "As108": [3.31, 0.76, 0.17]}}, {"charge": "0", "unpaired_electrons": 1, "carriers": "on or beside the defect", "formation_energy_in_r2scan_ev": 9.33, "bonds_of_the_added_As": "O at 1.75, O at 1.83, O at 1.86, O at 2.13, O at 2.27 Å", "atoms_with_most_spin": [{"atom": "As108", "spin": 0.35}, {"atom": "O76", "spin": 0.15, "from_the_added_atom_angstrom": 1.8, "bonds": "Si at 1.65, As at 1.83 Å"}, {"atom": "O62", "spin": 0.13, "from_the_added_atom_angstrom": 2.3, "bonds": "Si at 1.61, Hf at 2.18, As at 2.27 Å"}, {"atom": "O49", "spin": 0.12, "from_the_added_atom_angstrom": 2.1, "bonds": "Hf at 2.05, As at 2.13, Hf at 2.20, Hf at 2.42 Å"}], "unpaired_electrons_tried_in_either_method": [1], "starts": {"HSE06": 1, "r²SCAN": 10}, "largest_force_ev_per_angstrom": 0.033, "relaxed_positions_of_atoms_that_moved_over_0.15_angstrom": {"O24": [3.58, 7.76, -0.44], "O34": [7.86, 6.82, 1.7], "O46": [7.82, 2.23, 10.88], "O48": [7.44, 4.33, 2.25], "O49": [1.8, 0.11, 11.34], "O65": [4.14, 10.07, 0.58], "O71": [6.83, 1.84, 2.09], "O76": [5.35, 0.98, -0.02], "O80": [6.8, 3.14, 4.5], "O85": [2.27, 1.9, 1.88], "Si90": [6.51, 3.2, 2.93], "Si103": [6.85, 1.36, 0.55], "As108": [3.57, 0.61, 0.12]}}, {"charge": "−1", "unpaired_electrons": 0, "carriers": "on or beside the defect", "lowest_of_the_charges_tried_at_fermi_levels": "above 2.24 eV", "formation_energy_in_r2scan_ev": 10.17, "correction_included_in_hse06_ev": 0.3, "bonds_of_the_added_As": "O at 1.75, O at 1.78, O at 1.97 Å", "unpaired_electrons_tried_in_either_method": [0, 2], "starts": {"HSE06": 1, "r²SCAN": 17}, "largest_force_ev_per_angstrom": 0.045, "relaxed_positions_of_atoms_that_moved_over_0.15_angstrom": {"Hf13": [1.69, 0.82, 9.34], "O24": [3.61, 7.85, -0.44], "O34": [7.88, 6.76, 1.69], "O37": [8.09, 5.87, 4.27], "O46": [8.07, 2.25, 10.93], "O48": [7.5, 4.27, 2.27], "O49": [1.49, 0.29, 11.39], "O55": [4.0, 10.72, 9.47], "O58": [2.28, 4.8, 9.89], "O62": [2.84, 2.27, 10.27], "O65": [4.44, 10.08, 0.62], "O71": [6.86, 1.8, 2.04], "O76": [5.64, 0.92, -0.23], "O80": [6.79, 3.07, 4.48], "O83": [5.87, 8.94, 9.61], "O85": [2.14, 2.01, 1.99], "O86": [8.01, 0.06, 0.47], "Si90": [6.52, 3.15, 2.9], "Si100": [4.91, 8.76, -0.2], "Si103": [7.03, 1.34, 0.5], "As108": [3.94, 0.66, 0.22]}}]}